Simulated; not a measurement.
{"formula": "Pt2Al3", "space_group": "P-3m1", "property": "relaxed structure and ground state", "method": {"name": "AM05", "program": "VASP 6.6.1", "in_general": "The crystal is relaxed with density functional theory in VASP, a plane-wave PAW code, using AM05, a GGA functional, with spin. DFT starts from a learned potential's guess (PET-MAD or PET-OMat) where that lies near the starting structure, and from the starting structure too where the guess goes far. A few collinear magnetic orders are tried wherever a moment survives, and the relaxation keeps the starting symmetry unless such an order lowers it. All this is at 0 K, for perfectly ordered crystals, without zero-point energy, spin–orbit coupling, a Hubbard U or long-range dispersion forces. VASP gives the energies, forces and stresses, and our own optimiser moves the atoms and the cell, with the stress corrected for the finite cutoff."}, "structure": {"cell": {"a": 4.202, "c": 5.176}, "sites": [["Pt", "2d", "1/3", "2/3", 0.164], ["Al", "1a", 0, 0, 0], ["Al", "2d", "1/3", "2/3", 0.6468]], "relaxed_in": "AM05", "starting_structure": "a calculated one from the Materials Project", "before_relaxation": {"space_group": "P-3m1", "cell": {"a": 4.207, "c": 5.189}, "sites": [["Pt", "2d", "1/3", "2/3", 0.1661], ["Al", "1a", 0, 0, 0], ["Al", "2d", "1/3", "2/3", 0.6468]]}}, "values": {"volume_Å3_per_atom": 15.83, "density_g_per_cm3": 9.89, "formation_energy_eV_per_atom": -0.965, "band_gap_eV": 0.0, "magnetic_order": "none"}, "notes_on_the_results": {"notes": ["Relaxed Pt₂Al₃: space group P-3m1, 5 atoms in the primitive cell, 15.83 Å³ per atom, 9.89 g/cm³", "Neighbours: Pt has 8 Al at 2.50 to 2.68 Å and 3 Pt at 2.96 Å. Al1 has 6 Pt at 2.57 Å and 6 Al at 3.04 Å. Al2 has 5 Pt (1 at 2.50, 3 at 2.62 and 1 at 2.68 Å) and 6 Al (3 at 2.86 and 3 at 3.04 Å).", "Formation energy: −0.965 eV per atom, from fcc Pt (space group Fm-3m) and fcc Al (space group Fm-3m).", "Magnetism: no moments. No lower state came from starting with parallel spins.", "Band gap (AM05): none, so it is a metal. The density of states at the Fermi level, averaged over about 0.1 eV, is 0.18 per eV per atom."]}, "run_times": {"this_calculation": ["VASP, AM05 single point, 4 runs (5 atoms): from 10 s (288 k-points, light settings) to 35 s (800 k-points) on 16 vCPUs, summing to 92 s.", "The learned potential PET-OMat, finite-difference Hessian to precondition DFT's relaxation, 2 runs (5 atoms): 11 to 12 s each on 4 vCPUs (AMD EPYC).", "VASP, AM05 relaxation, 2 runs (5 atoms, 3 steps): 32 s (288 k-points) and 58 s (800 k-points) on 16 vCPUs (Intel Xeon).", "VASP, AM05 single point with band energies (5 atoms, 800 k-points, bands at 208 k-points): 50 s on 16 vCPUs (AMD EPYC).", "Together these used 63 vCPU-minutes."]}}